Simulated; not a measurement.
{"formula": "AgZrTiS4", "space_group": "Imm2", "property": "electric field gradients and quadrupole couplings", "method": {"name": "r²SCAN", "program": "dft", "known_error": "In our tests on 74 crystals, none a known magnet or with a U, 83 quadrupole couplings lay typically 10% from the measured ones, but small ones can be far off, and in four salts with nearly degenerate d orbitals Fe's Mössbauer splittings were mostly 1.6 to 3 times too large."}, "notes": ["The gradients are for atoms at rest. Vzz is the tensor's principal value of largest size. A coupling is the size of eQVzz/h, for the isotope's tabulated quadrupole moment Q (Stone, IAEA, INDC(NDS)-0833, 2021). A site's number counts its element's sites in the structure's order.", "The gradients are those of the magnetic state, whose order, uneven filling of the orbitals or slight distortion can give a site a gradient or an asymmetry that the structure's symmetry forbids. Where it makes a site's atoms differ, the largest is given. An NQR line leaves out the hyperfine field of that order, which would split it.", "The remaining notes are on the crystal's structure and ground state.", "Without a U, r²SCAN can turn an insulating sulfide or selenide with moments into a metal, as r²SCAN did GaV₄S₈ in our tests, though most such metals had no gap in HSE06 either.", "r²SCAN can give a metal moments that are too large, or that the real one lacks, and can choose the wrong order."], "caution": "Some of these results are doubtful; see the notes after them.", "structure": {"cell": {"a": 7.333, "b": 7.622, "c": 10.451}, "sites": [["Ag", "2a", 0, 0, 0], ["Ag", "2b", 0, 0.5, 0.2794], ["Zr", "4d", 0, 0.2488, 0.6239], ["Ti", "4c", 0.2686, 0, 0.3829], ["S", "4c", 0.2399, 0, 0.6204], ["S", "4c", 0.2668, 0, 0.144], ["S", "4d", 0, 0.2115, 0.3838], ["S", "4d", 0, 0.2712, 0.8731]], "relaxed_in": "r²SCAN", "starting_structure": "a calculated one from the Alexandria database"}, "values": {"sites": {"Ag1": {"Vzz_1e21_V_per_m2": -1.5, "asymmetry": 0.99}, "Ag2": {"Vzz_1e21_V_per_m2": -5.14, "asymmetry": 0.67}, "Zr": {"Vzz_1e21_V_per_m2": -2.04, "asymmetry": 0.18, "isotope": "91Zr", "quadrupole_coupling_size_MHz": 8.68, "highest_NQR_line_MHz": 2.59}, "Ti": {"Vzz_1e21_V_per_m2": 2.71, "asymmetry": 0.59, "Vzz_axis": "at 75° to its shortest bond (to S)", "isotope": "49Ti", "quadrupole_coupling_size_MHz": 16.2, "highest_NQR_line_MHz": 3.34}, "S1": {"Vzz_1e21_V_per_m2": 1.75, "asymmetry": 0.44, "isotope": "33S", "quadrupole_coupling_size_MHz": 2.94, "highest_NQR_line_MHz": 1.52}, "S2": {"Vzz_1e21_V_per_m2": 2.25, "asymmetry": 0.34, "isotope": "33S", "quadrupole_coupling_size_MHz": 3.77, "highest_NQR_line_MHz": 1.92}, "S3": {"Vzz_1e21_V_per_m2": -2.66, "asymmetry": 0.97, "isotope": "33S", "quadrupole_coupling_size_MHz": 4.46, "highest_NQR_line_MHz": 2.55}, "S4": {"Vzz_1e21_V_per_m2": 1.9, "asymmetry": 0.27, "isotope": "33S", "quadrupole_coupling_size_MHz": 3.2, "highest_NQR_line_MHz": 1.62}}}, "ground_state": {"method": "r²SCAN", "program": "dft", "energy_above_hull_meV_per_atom": 30, "magnetic_order": "ferromagnetic", "kind_of_order_is_decided_in_this_method": false}, "notes_on_the_results": {"notes": ["At Ag1, Ag2, Zr, S1, S2, S3 and S4, a coarser mesh of k-points may change the gradient by up to a quarter, or by 0.04 × 10²¹ V/m² where it is small.", "Where the asymmetry is near 1, Vzz's sign and axis say little.", "The remaining notes are on the crystal's structure and ground state.", "The crystal's relaxation began in space group Imma with 14 atoms in the primitive cell, and didn't keep that symmetry.", "The magnetic order is undecided, since the lowest states are too close to rank with confidence."]}, "run_times": {"this_property": ["r²SCAN single point with electric field gradients, 2 runs (28 atoms, spin-polarised): 2.0 min (96 k-points) and 3.9 min (192 k-points) on 16 vCPUs (AMD EPYC)."]}}